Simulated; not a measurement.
{"film": "amorphous In–Ga–Zn oxide (In:Ga:Zn = 3:1:1)", "defect": "one H in an oxygen vacancy", "series": "Single H atoms in oxygen vacancies in amorphous In–Ga–Zn oxide (In:Ga:Zn = 3:1:1), from site to site", "method": "Plane-wave PAW DFT in our DFT code, at the one k-point (¼, ¼, ¼) and at the film's own fixed lattice. r²SCAN found the structures, with the middle of a smooth cutoff at 330 eV in the searches and then at 540 eV. HSE06, DD-PBE0 and HISS are single points at those structures, at 510 eV. DD-PBE0 has 1/ε∞ = 0.26 of exact exchange, by the film's calculated ε∞, and HISS is a double range-separated hybrid. An even number of electrons was relaxed without spin, and then tested for a lower magnetic state in r²SCAN, but in the hybrids only at saddles with a narrow gap. \"HSE06, relaxed\" is no single point, but has each structure converged again in HSE06. At each charge DFT relaxed starting structures about the site, and for a full shell that stayed there a learned potential proposed more. The lowest form at the site was taken, which needn't be the lowest in the cell. Where hops were searched, it then settled, step by step, into any lower minimum that it reaches with its electrons kept, either over less than 0.2 eV or, if that minimum is no hop away, by a way no higher than its lowest hop. Values are for the settled form unless they say otherwise. Only forms with the H on metal were searched, and a hydroxyl beside trapped electrons may lie lower. Further electrons count as the defect's if a metal within 4.2 Å of the H has a good share of them, so their trap may be a new bond beside it. Some starts at −1 moved metals or an O by 1 to 3 Å to make room for one, and how fast such a form arises is unknown. The learned potential followed up only the first round of those starts, and only where that gave a new or lower form. A formation energy has the Fermi level at the conduction edge, counts O from ½O₂ and H from ½H₂ at rest, and has Kumagai and Oba's correction for a charge's images. A level (q/q′) is the Fermi level at which those charges tie. Levels are counted from the same method's conduction edge in the perfect cell, with its atoms at rest, so a negative one is in the gap and a positive one in the band. That edge is at Γ, from a 2×2×2 mesh. Electrons that spread over more than a quarter of the atoms are the band's, and give no value. Atoms' shares and charges, lengths and harmonic wavenumbers are r²SCAN's. A free energy adds the ideal gas and three modes for each atom that comes or goes, and no other change in the film's vibrations or edges. To see whether the glass itself had relaxed, each full shell's form was undone, with any missing O put back in the best of up to 25 holes. A form one hop away wasn't, and may include such a gain. It's the end of one of the lowest few hops, and others may end lower. In, Ga and Zn count as bonded to O within 2.65, 2.35 and 2.5 Å, and to H within 2.45, 2.2 and 2.25. A bond to O is broken or made if it passes that by 0.15 Å on both sides. Coordinates are in Å from the O, the vacant site, the H or the middle of two H.", "film's_making": "The film is modelled by 8 cubic, periodic and stoichiometric cells of 168 atoms, with no surface and no hydrogen of their own. A learned potential cooled each from a melt, at 10 K/ps from 1,900 to 700 K, at no pressure. r²SCAN relaxed the cells to zero pressure, though a cube keeps a shear stress of about 1 GPa, and aged them: it put a vacancy (neutral, and +2) or a proton at each O, or a hydride beside each metal atom, relaxed, undid that and relaxed again, and kept any form that was over 0.04 eV lower with no O–O or metal–metal bond. A wider search can still find lower ones. A sputtered or ALD film isn't made so, and its structure may differ.", "known_errors": "At 34 sites r²SCAN's search was repeated with twice the effort and another seed. Of their 60 forms, 49 kept their energy within 0.05 eV. Seven came out lower, by up to 0.4 eV (about 30% of r²SCAN's gap), and four higher, by up to 0.75. Forms in five compositions were relaxed again in cells eight times as large, in r²SCAN at the lower cutoff and with no new search. Some bare vacancies then gave their electrons to the band, and fell by 0.4 to 1.5 eV (30% of r²SCAN's gap or more), so the small cell can hold forms that a film wouldn't. They were all three neutral ones whose filled level lay within 0.3 eV of the conduction edge, three of 13 from there to 0.7, and seven of nine at +1 within 0.6, but none of 13 deeper forms. With electrons kept at the defect, 39 levels moved by 0.05 eV (root mean square; 4% of that gap), and 81 formation energies by 0.06, but 20 others, in which more than five atoms move over 0.5 Å, by 0.18 (15%). At the same structures, 16 r²SCAN levels differed in VASP by 0.04 eV, and 40 formation energies by 0.07 (root mean squares; 3 and 5% of the gap). From each method's conduction edge, 29 levels lay on average 0.57 eV higher in r²SCAN than in the RPA with G₀W₀'s edge, and 0.40 higher in HSE06 (19 and 14% of G₀W₀'s gap). DD-PBE0's and HISS's differed from the RPA's by 2 and 5% of it (root mean squares), though their gaps are 17% wider. Those tests were made before starts that rearrange the film were added at −1. With about twice the starts, that form's energy then stayed within 0.05 eV at 11 of 16 sites, fell at two, by up to 0.7 eV (about half of r²SCAN's gap), and rose at three, by up to 0.5. In cells eight times as large, 20 forms with two electrons trapped beside one H were relaxed again too. Five of the nine whose filled level lay over r²SCAN's conduction edge or within 0.3 eV of it gave them to the band, but none of 11 deeper ones. With their electrons kept, their levels moved by 0.05 eV (root mean square; 3% of r²SCAN's gap). ", "lab_check": "We found no measured thermodynamic level or formation energy of this defect in an amorphous film, so those and their trends with composition are unchecked. In crystalline ZnO, r²SCAN makes H on an O site a shallow donor, as is observed. Five of hydrogen's harmonic wavenumbers in crystalline ZnO and In₂O₃ were 5.3% from measured ones in r²SCAN (root mean square, with the stretches' anharmonicity taken out), which just misses our bar of 5%. This defect's two were 8% low and 5% high. HSE06's gap of amorphous InGaZnO₄ is 21% under measured ones, and DD-PBE0's and HISS's are 8 to 9% over.", "cell": {"atoms": "In42 Ga14 Zn14 O98", "side_Å": 13.01, "film's_density_g/cm³": 6.27}, "site": "cell 4, site 160 (In3Ga), an O that was chosen at random, apart from its cell's others", "that_O_in_the_perfect_film": {"its_metals_(and_how_many_O_each_has)": "Ga at 2.00 Å (5 O), In at 2.19 Å (6 O), In at 2.32 Å (6 O), In at 2.34 Å (6 O)", "Bader_charge_e": -1.32, "electron's_potential_energy_over_the_mean_at_O_eV": 0.06, "atoms_within_3.5_Å_xyz": "O 0.00 0.00 0.00; Ga -0.51 -0.43 1.89; In 1.53 -1.57 0.05; In -1.84 -1.28 -0.59; In 0.55 2.14 0.79; O 1.40 -0.94 2.10; O -0.65 -2.57 0.77; In -0.71 1.44 -2.27; O -2.36 -0.64 1.39; O -0.12 1.27 2.60; O 1.79 2.13 -0.91; O -2.49 0.48 -1.48; O -1.20 2.64 -0.53; O 1.40 -2.44 -1.85; O -0.47 -0.28 -3.41"}, "cell's_gap_eV": {"r²SCAN": 1.3, "HSE06": 2.39, "DD-PBE0": 3.17, "HISS": 3.3, "HSE06, relaxed": 2.48}, "calculated_static_permittivity_in_the_correction": 13.9, "charges": [{"charge": "+1", "starting_structures": "28", "hydrogen_is": "H on metal", "hydrogen": [{"nearest_O_Å": 2.54, "its_metals": "Ga at 1.86 Å (4 O), In at 2.29 Å (5 O)", "Bader_charge_e": -0.55}], "from_the_chosen_site_Å": 0.13, "film's_change": {"furthest_move": "O by 0.17 Å", "bonds_broken": "1 In–O"}, "atoms_within_3.5_Å_xyz": "H 0.00 0.00 0.00; Ga -0.50 -0.41 1.75; In 1.57 -1.67 -0.05; In -1.93 -1.36 -0.72; In 0.59 2.31 0.72; O 1.40 -0.90 1.92; O -0.59 -2.47 0.59; O -2.34 -0.60 1.24; O -0.10 1.30 2.41; O -2.35 0.47 -1.55; O 1.71 2.07 -1.03; O -1.15 2.64 -0.64; In -0.69 1.52 -2.46; O 1.31 -2.28 -1.99", "H's_wavenumbers_cm⁻¹": [1050, 810, 775], "formation_energy_eV": {"r²SCAN": 3.28, "HSE06": 3.19, "DD-PBE0": 3.54, "HISS": 3.74, "HSE06, relaxed": 3.23}, "of_which_the_images'_correction_in_r²SCAN_eV": 0.1, "to_add_for_a_free_energy_eV": {"for its O, against 0.2 bar of O₂": {"100 °C": -0.38}, "for its H, against 0.05 bar of H₂": {"100 °C": 0.28, "250 °C": 0.4}, "note": "Those two gases can't be in equilibrium together. In H₂, water sets a far lower potential for O, which wasn't calculated."}}, {"charge": "0", "starting_structures": "11, of which 8 gave electrons to the conduction band", "hydrogen_is": "H on metal", "hydrogen": [{"nearest_O_Å": 2.106, "its_metals": "In at 1.72 Å (4 O), In at 2.17 Å (4 O)", "Bader_charge_e": -0.4}], "trapped_electrons": {"of_the_highest_filled_level": "Ga with 3 O has 35% (and gains 0.51 e)"}, "from_the_chosen_site_Å": 0.95, "film's_change": {"furthest_move": "O by 3.89 Å", "move_over_0.5_Å": "2 O and 1 In", "bonds_broken": "2 In–O and 1 Ga–O", "bonds_made": "3 In–O, 1 Ga–O and 1 Zn–O"}, "trapped_electrons'_Kohn–Sham_level_eV": {"r²SCAN": -0.03, "HSE06": -0.47, "DD-PBE0": -1.2, "HISS": -1.02, "HSE06, relaxed": -0.61}, "formation_energy_eV": {"r²SCAN": 5.95, "HSE06": 5.78, "DD-PBE0": 5.81, "HISS": 6.13, "HSE06, relaxed": 5.77}}, {"charge": "−1", "starting_structures": "121, of which 85 gave electrons to the conduction band, 1 went to another place or bonding and 4 trapped their charge elsewhere in the film", "hydrogen_is": "H on metal", "hydrogen": [{"nearest_O_Å": 2.69, "its_metals": "In at 1.94 Å (5 O), In at 2.03 Å (5 O)", "Bader_charge_e": -0.51}], "trapped_electrons": {"of_the_highest_filled_level": "In with 4 O has 24% (and gains 0.76 e), Ga with 4 O has 14% (and gains 0.43 e)", "closest_of_those_metals": "In–Ga at 2.66 Å, against 2.99 in the perfect film"}, "from_the_chosen_site_Å": 0.82, "film's_change": {"furthest_move": "O by 1.30 Å", "move_over_0.5_Å": "3 O and 1 Ga", "bonds_broken": "1 In–O", "bonds_made": "2 In–O"}, "atoms_within_3.5_Å_xyz": "H 0.00 0.00 0.00; In 1.37 -1.17 0.72; In -1.83 -0.87 0.13; O -0.65 -2.20 1.41; In -0.83 1.95 -1.71; O 1.36 -2.08 -1.21; O -2.51 0.87 -0.80; O -0.49 0.23 -2.82; Ga -0.57 0.48 2.85; O 1.23 -0.31 2.70; O 1.67 2.58 -0.13; In 0.41 2.61 1.59; O -2.27 -0.08 2.09; O -1.41 -2.63 -1.10; O 3.25 -0.33 -0.02; O -1.36 3.11 -0.01; In -0.15 -2.04 -2.73", "H's_wavenumbers_cm⁻¹": [1186, 938, 690], "trapped_electrons'_Kohn–Sham_level_eV": {"r²SCAN": -0.25, "HSE06": -0.84, "DD-PBE0": -1.57, "HISS": -1.41, "HSE06, relaxed": -0.89}, "formation_energy_eV": {"r²SCAN": 4.88, "HSE06": 4.53, "DD-PBE0": 4.21, "HISS": 4.58, "HSE06, relaxed": 4.47}, "of_which_the_images'_correction_in_r²SCAN_eV": 0.07, "to_add_for_a_free_energy_eV": {"for its O, against 0.2 bar of O₂": {"100 °C": -0.38}, "for its H, against 0.05 bar of H₂": {"100 °C": 0.29}, "note": "Those two gases can't be in equilibrium together. In H₂, water sets a far lower potential for O, which wasn't calculated."}}], "level_(+1/−1)_from_the_conduction_edge_eV": {"r²SCAN": 0.8, "HSE06": 0.67, "DD-PBE0": 0.34, "HISS": 0.42, "HSE06, relaxed": 0.62}, "stable_charge_at_the_conduction_edge,_before_any_hop": {"r²SCAN": "+1", "HSE06": "+1", "DD-PBE0": "+1", "HISS": "+1", "HSE06, relaxed": "+1"}, "those_methods_agree_on_it": true, "formation_energy_of_this_site's_vacancy_with_no_H,_before_any_settling_elsewhere,_by_charge_eV": {"+2": {"r²SCAN": 3.39, "HSE06": 3.48, "DD-PBE0": 4.2, "HISS": 4.61, "HSE06, relaxed": 3.55}, "0": {"r²SCAN": 4.45, "HSE06": 4.23, "DD-PBE0": 4.29, "HISS": 4.83, "HSE06, relaxed": 4.2}}, "energy_of_filling_it_from_H₂,_for_each_H,_with_electrons_at_the_conduction_edge_eV": {"from charge 0 to +1": {"r²SCAN": -1.17, "HSE06": -1.04, "DD-PBE0": -0.75, "HISS": -1.08, "HSE06, relaxed": -0.97}, "from charge +2 to +1": {"r²SCAN": -0.11, "HSE06": -0.29, "DD-PBE0": -0.66, "HISS": -0.87, "HSE06, relaxed": -0.32}}, "notes": ["At charge 0, in r²SCAN and HSE06, the highest filled level lies over the conduction edge or within 0.6 eV of it, so in a larger cell the band may take its electrons.", "At charge 0, the form given is a separate and much higher structure, and not the lowest charge's form with one electron fewer, so no level is taken from it.", "At charge −1, in r²SCAN, the highest filled level lies over the conduction edge or within 0.3 eV of it, so in a larger cell the band may take its electrons."], "note_on_the_runs": "A run of rough relaxations has up to four, with the time of all and the steps of the longest.", "run_times": ["rough r²SCAN relaxations of a search, in our DFT code, 14 runs (168 atoms): 67 to 453 s each on 8 vCPUs (AMD EPYC).", "relaxations with a learned potential, and not DFT, 2 runs (168 atoms): 4 to 7 s each on one shared H100.", "rough r²SCAN relaxations of a search, in our DFT code, 53 runs (168 atoms): 138 to 3,377 s each on 4 vCPUs (AMD EPYC, AMD EPYC 9755, Intel Xeon).", "r²SCAN relaxation and single point, in our DFT code, 4 runs (168 atoms): 155 to 647 s each on 8 vCPUs (AMD EPYC, AMD EPYC 9755).", "single points in HSE06, DD-PBE0, HISS, with the search for lower states, in our DFT code, 3 runs (168 atoms): 40 to 129 s each on one H100.", "HSE06 relaxation and single point, in our DFT code (168 atoms): 530 s on 16 vCPUs (AMD EPYC).", "single points in HSE06, DD-PBE0, HISS, with the search for lower states, in our DFT code, 2 runs (168 atoms): 38 to 46 s each on one H200.", "HSE06 relaxation and single point, in our DFT code, 2 runs (168 atoms): 21 to 28 s each on one H200.", "r²SCAN force constants by finite differences, in our DFT code, 3 runs (168 atoms): 161 to 343 s each on 8 vCPUs (AMD EPYC, AMD EPYC 9755).", "HSE06 relaxation and single point, in our DFT code, 2 runs (168 atoms): 28 to 63 s each on one H100.", "the molecule O₂ in each method, in our DFT code (2 atoms): 46 s on one H200.", "the molecule H₂ in each method, in our DFT code (2 atoms): 46 s on one H200.", "rough r²SCAN relaxations of a search, in our DFT code (168 atoms): 7 s on one H200.", "r²SCAN relaxation and single point, in our DFT code (168 atoms): 14 s on one H200.", "single points in r²SCAN, HSE06, DD-PBE0, HISS, with the search for lower states, in our DFT code (168 atoms): 146 s on one H200.", "single points in HSE06, with the search for lower states, in our DFT code (168 atoms): 36 s on one H200."]}